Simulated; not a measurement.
{"formula": "FePO4·2H2O", "space_group": "P2_1/c", "property": "magnetic ordering temperature, exchange couplings and magnons", "method": {"name": "r²SCAN+U (U = 2.5 eV on Fe) fit to collinear orders' energies, with a classical Monte Carlo", "program": "The DFT code and UppASD 6.0.2", "known_error": "On oxides and fluorides with a U it was mostly too low, and came within a quarter of the measured ordering temperature for 7 of 9 in our first test but only 1 of 11 in a second, where it gave 0.1 to 2 times the measured one, and it was far too high for a ferromagnetic iodide."}, "notes": ["These values belong to the calculated collinear order, which may well not be the real one, and another order would have others.", "The couplings are from the energies of collinear orders, with the relaxed crystal held. 14 runs were made, in cells of up to 96 atoms. The k-meshes have 12 to 24 points.", "The Curie–Weiss temperature is much rougher than an ordering temperature, and can have the wrong sign where couplings compete.", "A coupling's neighbours are the number of such pairs that an atom of its first site has, on average.", "With the same couplings, quantum spins S would have mean-field and Curie–Weiss temperatures (S + 1)/S times as large as these classical ones.", "With a U the couplings and magnons may still be too strong. Classical spins order too low, which can hide that in the temperature.", "The remaining notes are on the crystal's structure and ground state.", "In our tests on oxides, the gap in r²SCAN with a U missed measured ones by 0.5 eV on average, and was about as often too wide as too narrow.", "r²SCAN+U can choose the wrong magnetic order, or give one to a crystal that really has none."], "caution": "Some of these results are doubtful; see the notes after them.", "structure": {"cell": {"a": 5.26, "b": 10.019, "c": 9.917, "beta": 119.45}, "sites": [["Fe", "4e", 0.1245, 0.1749, 0.2097], ["H", "4e", 0.0898, 0.0372, 0.7471], ["H", "4e", 0.3483, 0.1567, 0.519], ["H", "4e", 0.3618, 0.5582, 0.2958], ["H", "4e", 0.4072, 0.6846, 0.0239], ["P", "4e", 0.2625, 0.6432, 0.673], ["O", "4e", 0.0591, 0.6721, 0.7402], ["O", "4e", 0.1438, 0.7081, 0.5124], ["O", "4e", 0.1488, 0.5575, 0.2506], ["O", "4e", 0.2869, 0.0093, 0.1632], ["O", "4e", 0.4036, 0.1398, 0.4399], ["O", "4e", 0.4342, 0.2038, 0.7181]], "relaxed_in": "r²SCAN+U (U = 2.5 eV on Fe)", "starting_structure": "a measured one from the Crystallography Open Database"}, "values": {"neel_temperature_K": 6.0, "mean_field_temperature_K": 17, "curie_weiss_temperature_K": -44, "model_keeps_the_order": true, "magnon_bandwidth_meV": 3.1, "fastest_magnon_speed_km_per_s": 1.1, "mean_spins_with_what_they_induce_μB": {"Fe": 5.0}, "chief_couplings": [{"pair": "Fe–Fe", "distance_Å": 5.09, "neighbours": 1, "spins": "parallel", "J_meV": -1.54}, {"pair": "Fe–Fe", "distance_Å": 5.18, "neighbours": 2, "spins": "opposed", "J_meV": -0.62}, {"pair": "Fe–Fe", "distance_Å": 5.26, "neighbours": 2, "spins": "parallel", "J_meV": -0.98}, {"pair": "Fe–Fe", "distance_Å": 5.34, "neighbours": 2, "spins": "opposed", "J_meV": -0.91}, {"pair": "Fe–Fe", "distance_Å": 5.37, "neighbours": 2, "spins": "opposed", "J_meV": -0.96}, {"pair": "Fe–Fe", "distance_Å": 6.18, "neighbours": 2, "spins": "opposed", "J_meV": -1.41}]}, "ground_state": {"method": "r²SCAN+U", "program": "dft", "energy_above_hull_meV_per_atom": 0, "magnetic_order": "antiferromagnetic"}, "notes_on_the_results": {"notes": ["They are fitted to E = −Σ J e·e over pairs of unit vectors, so a positive J favours parallel spins. There are 7 couplings, out to 6.2 Å, which take in those of longer bonds. Of the couplings, 1 is too small to tell from none, and taken as none. The fit misses the energies by 0.04 meV per spin, where those energies span 7.8 meV per spin.", "All of one atom's couplings add up to: Fe +4.29 meV. In such a sum each counts as positive where it favours this order. In the model, parallel spins lie 7.8 meV per spin above this order, with the structure held.", "Cooled in UppASD, the model ends in a spiral or canted state, under 0.01 meV per spin below this order. That gain is only 0.2% of the cooled state's energy. In that state the Fe–Fe pairs at 5.26 Å that are parallel in this order have a mean cosine of +0.77, and the Fe–Fe pairs at 5.34 Å that are opposed in this order have a mean cosine of −0.89. That is so near to this order that it counts as the same.", "Couplings that oppose this order cancel 45% of those that favour it. The Monte Carlo's figure is sensitive to errors in that share.", "The magnons are from linear spin-wave theory without anisotropy. The long waves' speed in the slowest direction couldn't be settled.", "The remaining notes are on the crystal's structure and ground state.", "The crystal's relaxation moved far from the starting structure."]}, "run_times": {"this_property": ["r²SCAN+U single point, 14 runs (spin-polarised): from 17 s (48 atoms, 24 k-points) to 32 s (96 atoms, 16 k-points) on 16 vCPUs (AMD EPYC), summing to 6.1 min.", "UppASD, classical Heisenberg Monte Carlo temperature scan with the model's ground state and spin waves (4 spins and 22 couplings per cell, supercells of some thousands of spins): 19 s on 16 vCPUs (Intel Xeon).", "Together these used 1.7 vCPU-hours."]}}